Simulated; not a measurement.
{"material": "A free film of monoclinic (P2₁/c) HfO2 with (-101) faces, 8 layers of cations thick, at its crystal's own lattice, with 1 × (NH3 taken up) on each face of the cell", "series": ["A free film of monoclinic (P2₁/c) HfO2 with (-101) faces, 8 layers of cations thick, at its crystal's own lattice, with both faces ended alike. What changes is the ending.", "A free film of HfO2 with faces that come from the fluorite cube's {110}, 8 layers of cations thick, at its crystal's own lattice, with 1 × (NH3 taken up) on each face of the cell. What changes is the phase and its face.", "A free film of a compound in the phase monoclinic (P2₁/c) with (-101) faces, 8 layers of cations thick, at its crystal's own lattice, with 1 × (NH3 taken up) on each face of the cell. What changes is the compound.", "A free film of monoclinic (P2₁/c) HfO2 with (-101) faces, 8 layers of cations thick, at its crystal's own lattice, with n × (NH3 taken up) on each face of the cell. What changes is the number n."], "method": "Plane-wave PAW DFT in VASP 6.6.1, with static nuclei and a 600 eV cutoff, on a neutral periodic film of Hf16O32H6N2 with 14 Å of vacuum and a dipole correction. It was cut from the crystal's r²SCAN+rVV10 structure (indexed on a cell of 5.087, 5.183 and 5.249 Å at 90.0°, 99.3° and 90.0°), with a face of 5.183 × 6.693 Å at 90.0°. Energies are on a 2×1 k-mesh that is shifted off Γ. Levels are on a 2×2 one with Γ, which can miss a band's edge, and so are HSE06's energies, as differences from r²SCAN+rVV10's. One-shot HSE06 is HSE06's energy and levels on r²SCAN+rVV10's orbitals, without self-consistency. There is no vibrational energy, substrate or electrode. The learned potential PET-MAD, with an electrostatic term of ours, relaxed 660 arrangements of a face on 2 cuts of the crystal, with the inside held, and then 64 whole films. It also relaxed 3 starts made from the forms that like films take at another thickness or strain, in a smaller cell or in a like compound. With steps from PET-MAD, r²SCAN+rVV10 relaxed 5 structures, and this is the lowest that keeps the phase. The others ended +0.13, +0.17, +0.21 and +0.21 eV from it. No larger cell was searched, and no other phase unless this film or a like one fell into it. Every atom was free, with no symmetry. The other functionals' values are single points on that structure and on its crystal's. By our own marks, a film keeps its phase if at most a twentieth of its middle layers' bonds break, as few are new, and as vectors they lie within 0.42 Å of the crystal's on average. A bond that moves by over 1.2 Å counts as broken.", "known_errors": ["r²SCAN+rVV10's adsorption energies of water, with no vibrations, against 10 heats measured on oxides' powders: 39% off on average (our mark is 25%), and 10 are too large in size; the changes between them are 59% off (mark 50%), and 26 of 33 go the right way. This missed our marks.", "r²SCAN+rVV10's adsorption energies of water and ammonia, with no vibrations, against 6 from thermal desorption off single faces of TiO2 and MgO: 24% off on average (our mark is 25%), and 5 are too large in size; the changes between them are 40% off (mark 50%), and 6 of 6 go the right way. This met our marks.", "r²SCAN+rVV10's surface energies with water, against 7 measured on powders: 62% off on average (our mark is 25%), and 0 are too large in size; the changes between them are 92% off (mark 50%), and 13 of 17 go the right way. This missed our marks.", "The crystals' ionisation energies in HSE06, one-shot or self-consistent, against 9 from photoemission on oxides and GaN: 7% off on average (our mark is 10%), and 3 are too large in size; the changes between them are 71% off (mark 50%), and 24 of 27 go the right way. This missed our marks.", "A search with twice the effort, from another seed, found a lower form, by over 0.02 J/m², in 3 of 34 films with an ending or moved ions that keep their phase. The largest gain was 0.09 J/m², or 8% of their mean surface energy.", "The records give the forms so found, but a film with no such start may have missed as much.", "With hydrogen on the faces, the levels depend on which of several nearly tied arrangements is lowest. In 33 of our first 94 watered films with several forms, those within 0.1 eV of each other differed by over 0.5 eV in the vacuum's step, and by up to 1.9 eV, or 30% of an ionisation energy.", "In PBEsol, Quantum ESPRESSO's energies for each area differ from VASP's by 1.1% on average, in 82 of our bare films.", "On average over the 348 of our bare HfO2 films that had both, one-shot HSE06 differs from self-consistent HSE06 by 0.3% in the energy for each area, +0.05 eV (+0.6%) in the ionisation energy and +0.13 eV (+2.5%) in the gap.", "Another code, our DFT code, with its own PAW files, puts the polar, antipolar and tetragonal crystals' r²SCAN+rVV10 energies over the monoclinic's within 2.1 meV per cation of VASP's, and within 3.5%."], "thickness_at_the_crystal's_density_nm": 1.57, "r²SCAN+rVV10_phase": "Of the 78 bonds that its middle has as cut, it has broken 0, and it has made 0 new. As vectors they lie 0.05 Å from the crystal's. The coordination there is 6.7. So it keeps its phase.", "energies": {"about": "The film's energy over that of its crystal and the gases, for the area of its two faces, so it's their mean. The cell takes up 2 NH3, as free molecules at 0 K.", "surface_energy_J_per_m2": {"r²SCAN+rVV10": 1.208, "r²SCAN": 1.033, "PBEsol": 0.939, "LDA": 1.007, "one-shot HSE06": 0.946, "spread_as_percent_of_the_main_value": 22}, "the_compound's_usual_phase": "monoclinic (P2₁/c)", "the_film's_energy_over_that_phase's_crystal_and_the_gases_meV_per_cation": {"r²SCAN+rVV10": 326.9, "r²SCAN": 279.5, "PBEsol": 254.1, "LDA": 272.4, "one-shot HSE06": 256.1}, "coverage": "2.88 × (NH3 taken up) per nm²", "energy_of_the_change_from_the_bare_film_eV": {"for": "each (NH3 taken up)", "r²SCAN+rVV10": -1.391, "r²SCAN": -1.262, "PBEsol": -1.205, "LDA": -1.531, "one-shot HSE06": -1.14, "methods_agree_on_the_sign": "yes"}}, "r²SCAN+rVV10_stress": {"about": "The film's stress beyond its crystal's, as the mean of its two faces. It's positive where a face would shrink, and x is along the cell's first axis."}, "levels_eV": {"about_the_edges": "Against the vacuum beside each face. The film's own edges are its last filled and first empty levels, wherever in the film they lie. The crystal's edges are those of the bulk, placed by the mean potential at the middle layers' cations, so they leave out surface states and confinement.", "the_film's_own_edges": {"r²SCAN+rVV10": {"top": {"ionisation_energy": 4.6, "electron_affinity": 1.24}, "bottom": {"ionisation_energy": 5.39, "electron_affinity": 2.03}, "gap": 3.36}, "one-shot HSE06": {"top": {"ionisation_energy": 5.28, "electron_affinity": 1.0}, "bottom": {"ionisation_energy": 6.06, "electron_affinity": 1.79}, "gap": 4.27}}, "the_crystal's_edges": {"r²SCAN+rVV10": {"top": {"ionisation_energy": 5.6, "electron_affinity": 1.05}, "bottom": {"ionisation_energy": 6.39, "electron_affinity": 1.84}, "gap": 4.55}, "one-shot HSE06": {"top": {"ionisation_energy": 6.34, "electron_affinity": 0.59}, "bottom": {"ionisation_energy": 7.13, "electron_affinity": 1.37}, "gap": 5.76}}, "change_in_the_crystal's_ionisation_energy_from_the_bare_film_as_the_faces'_mean": {"r²SCAN+rVV10": -1.04, "one-shot HSE06": -1.05, "methods_agree_on_the_sign": "yes"}}, "r²SCAN+rVV10_structure": {"about": "Coordinations are Hoppe's effective ones, with their weighted bond lengths. An anion's charge is Bader's, with its hydrogens'. A face's anions are those down to 1.2 Å under its outer layer of cations.", "space_group_within_0.05_A": "P1", "its_cut_leaves_two_like_faces": true, "the_crystal": {"coordination": 6.8, "bond_A": 2.125, "bader_charge_e": 2.65, "anions": ["4 O on 3 cations at 2.08 Å, -1.30 e", "4 O on 4 cations at 2.19 Å, -1.35 e"]}, "layers_of_cations_from_the_top": {"coordination": [5.7, 6.8, 6.7, 6.8, 6.8, 6.7, 6.7, 5.8], "bond_A": [2.111, 2.123, 2.127, 2.126, 2.125, 2.126, 2.125, 2.094], "bader_charge_e": [2.59, 2.65, 2.65, 2.65, 2.65, 2.65, 2.65, 2.61]}, "spacings_between_them_A": [1.852, 1.957, 1.993, 1.96, 1.969, 2.045, 1.851], "their_changes_from_the_crystal's_percent": [-5.9, -0.6, 1.2, -0.4, 0.0, 3.9, -6.0], "each_face's_anions_and_any_foreign_ones_inside": {"top": ["1 NH3 on 1 cation at 2.35 Å, +0.06 e", "1 O on 2 cations at 2.05 Å, -1.30 e", "4 O on 3 cations at 2.10 Å, -1.31 e"], "bottom": ["1 NH2 on 1 cation at 2.05 Å, -0.60 e", "4 O on 3 cations at 2.09 Å, -1.31 e", "1 OH on 2 cations at 2.19 Å, -0.68 e"]}, "cell_A": [[5.183, 0.0, 0.0], [0.0, 6.693, 0.0], [0.0, 0.0, 32.9]], "fractional_positions": {"H": "0.2990 0.6895 0.7877; 0.4828 0.5219 0.7637; 0.5296 0.7580 0.7568; 0.2781 0.7509 0.2522; 0.3346 0.2362 0.2243; 0.4371 0.4619 0.2123", "N": "0.3856 0.6539 0.7609; 0.4040 0.3662 0.2355", "O": "0.9058 0.8352 0.7554; 0.7696 0.3863 0.7285; 0.2383 0.3162 0.7193; 0.6484 0.0571 0.6920; 0.1508 0.9032 0.6903; 0.7409 0.6468 0.6700; 0.2594 0.5770 0.6607; 0.3501 0.1614 0.6346; 0.8460 0.3196 0.6345; 0.7606 0.9026 0.6082; 0.2399 0.8319 0.5994; 0.1542 0.4187 0.5757; 0.6555 0.5785 0.5736; 0.7426 0.1636 0.5487; 0.2602 0.0939 0.5405; 0.3428 0.6759 0.5162; 0.8409 0.8382 0.5128; 0.7585 0.4226 0.4887; 0.2424 0.3519 0.4804; 0.1641 0.9353 0.4574; 0.6666 0.1000 0.4524; 0.7436 0.6806 0.4287; 0.2594 0.6119 0.4206; 0.3344 0.1926 0.3973; 0.8276 0.3637 0.3893; 0.7682 0.9387 0.3702; 0.2537 0.8687 0.3601; 0.1849 0.4607 0.3370; 0.7051 0.6299 0.3249; 0.7457 0.1843 0.3091; 0.2697 0.1304 0.3025; 0.4134 0.7276 0.2715", "Hf": "0.9590 0.0930 0.7251; 0.0356 0.6097 0.7163; 0.5327 0.3523 0.6755; 0.4608 0.8668 0.6533; 0.9580 0.6065 0.6131; 0.0423 0.1303 0.5967; 0.5418 0.8692 0.5524; 0.4593 0.3868 0.5363; 0.9610 0.1294 0.4933; 0.0421 0.6454 0.4762; 0.5419 0.3876 0.4324; 0.4600 0.9071 0.4175; 0.9617 0.6461 0.3721; 0.0436 0.1700 0.3535; 0.5363 0.9219 0.3169; 0.4733 0.4087 0.2961"}}, "run_times": ["a crystal's r²SCAN+rVV10 relaxation in VASP, with steps from PET-MAD (12 atoms): 473 s on 16 vCPUs (AMD EPYC).", "a search of the faces with the learned potential PET-MAD, 7 runs (48 to 56 atoms): 101 to 405 s each on 16 vCPUs (AMD EPYC).", "a film's r²SCAN+rVV10 relaxation in VASP, with steps from PET-MAD, 6 runs (48 to 56 atoms): 477 to 1,390 s each on 16 vCPUs (AMD EPYC, Intel Xeon).", "relaxations with the learned potential PET-MAD, 5 runs (48 to 56 atoms): 31 to 50 s each on 8 vCPUs (AMD EPYC, Intel Xeon).", "a film's single points in VASP, in r²SCAN+rVV10, r²SCAN, PBEsol and the LDA, with Bader's charges by critic2, 2 runs (48 to 56 atoms): 663 to 895 s each on 16 vCPUs (AMD EPYC, Intel Xeon).", "a film's one-shot HSE06 single point in VASP, after one in r²SCAN+rVV10, 2 runs (48 to 56 atoms): 652 to 962 s each on 16 vCPUs (AMD EPYC).", "a crystal's single points in VASP, in r²SCAN+rVV10, r²SCAN, PBEsol and the LDA, with Bader's charges by critic2 (12 atoms): 165 s on 8 vCPUs (Intel Xeon).", "a crystal's one-shot HSE06 single point in VASP, after one in r²SCAN+rVV10, 2 runs (12 atoms): 103 to 135 s each on 8 vCPUs (AMD EPYC, Intel Xeon).", "a crystal's single points in VASP, in r²SCAN+rVV10, r²SCAN, PBEsol and the LDA, with Bader's charges by critic2 (12 atoms): 176 s on 16 vCPUs (AMD EPYC).", "a film's HSE06 single point in VASP, after one in r²SCAN+rVV10 (48 atoms): 3,932 s on 32 vCPUs (AMD EPYC).", "a crystal's HSE06 single point in VASP, after one in r²SCAN+rVV10 (12 atoms): 998 s on 16 vCPUs (AMD EPYC).", "a molecule's r²SCAN+rVV10 relaxation in VASP, and its single points in the other functionals (4 atoms): 344 s on 16 vCPUs (Intel Xeon)."]}